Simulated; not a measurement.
{"defect": "interstitial O", "place": "5.2 Å into the amorphous Al₂O₃ from interface 2, the C face, (000-1), of 4H-SiC under Al₂O₃", "stack": "Al₂O₃ on 4H-SiC(0001)", "series": ["interstitial O in a stack of Al₂O₃ on 4H-SiC(0001), by its depth at interface 2, the C face, (000-1), of 4H-SiC under Al₂O₃"], "model": "The clean cell has 285 atoms and is 11.1 × 11.1 Å in the plane. It repeats 12 Å of 4H-SiC and 12 Å of amorphous Al₂O₃, with no vacuum. The cell is a periodic stack of 12 Å of 4H-SiC(0001), at its own r²SCAN lattice in the plane, and 12 Å of amorphous Al₂O₃, of about 3.1 g/cm³. The channel's two faces have 13 Si–O, 7 C–Al, 6 C–O, 2 C–H and 2 Si–H bonds. The film has just enough oxygen to close every shell. The learned potentials NEP89 and PET-MAD melted the film and cooled it over about 90 ps, with restraints that kept the faces' chosen bonds, the layers and a small dipole, and kept it from crystallising. It was chosen from several such quenches for a clean gap and a weak field in the channel, in r²SCAN. r²SCAN made and undid 12 defects in it, to let it settle, and relaxed its atoms and its period. A real interface has many local structures, and this is only one model. The disorder of so small a cell leaves a built-in field of about 0.9 V/nm in the film, in HSE06, which shifts its levels with depth.", "method": "Plane-wave PAW DFT in our DFT code, with waves that fade out about a cutoff of 510 eV and end at 561, the one k-point (¼, ¼, ¼) and 0.01 eV of Gaussian smearing. The meta-GGA r²SCAN and the screened hybrid HSE06 each relaxed all the atoms, at a fixed lattice. The learned potential PET-MAD, which knows no charge, relaxed 78 starts near this site and proposed 32 forms. Rough neutral single points, and then the relaxed states' orbitals, suggested which charges could be stable with the Fermi level between about -1.6 and 3.4 eV on HSE06's scale below. No charge past ±4 was tried, nor past ±2 in a cell that differs from the clean one only by an O atom or an added H. r²SCAN relaxed the likeliest forms, and some that were built by rule, with the charge +1, 0, −1 or −2. In each charge that it held, it also relaxed any new form among the lowest two that another learned potential found from those forms and 32 or more distortions. That search had two rounds, whose starts and forms are counted together, repeats included. The second had more and other distortions, and handed up to twice as many forms to r²SCAN. HSE06 relaxed the lowest of them and further starts, with the charge +1, 0, −1 or −2. Each charge's lowest state was then solved again, in every functional, with a free spin and a search for lower electronic states. A charge counts only if it stays at the defect. Its periodic images are removed by this study's own solution of Komsa and Pasquarello's model, with a Gaussian charge and a fitted dipole between layers of calculated permittivity, lined up at the far atoms. As a check, HSE06 relaxed each state again in a cell of twice the area, without that search. A layer's band edges are calculated apart, in the same functional on a k-mesh, and lined up by the potential at its inner atoms. They are the bulk material's, and lack a thin layer's confinement, though a monolayer's are those of the lone sheet. A crystal's have r²SCAN's shift from spin–orbit coupling, which nothing else has, and a glass's lie in the tails of its bands. No energy has vibrations or temperature.", "known_errors": "Against 10 measured levels of dangling bonds at Si and SiC under SiO₂, HSE06 was 0.58 eV off on average (28% of the gap). That failed our check, as it did no better between like cases than predicting no change. On Si its +1/0 levels were on average 0.31 eV too low (28%), and its 0/−1 levels 0.13 eV too high (12%). On SiC those of a C adatom over a second-layer C, which may not be the measured centre, were 2.01 eV too high (62%). On the hollow site, which was tried afterwards, its +1/0 level was 0.43 eV too low (13%), and its 0/−1 level 0.92 eV too high (28%). Against 46 measured levels of main-group defects in bulk crystals, placed in the middle of such stacks' channels, HSE06 gave a value for 43, and was 0.13 eV off on average (7% of the gap). That missed our marks, but beat predicting no change between like cases. Against 24 measured levels of transition metals placed likewise, HSE06 was 0.18 eV off on average (13% of the gap). That passed our check. Against 9 measured levels in insulators, which are less surely assigned, HSE06 gave a value for 7, and was 0.54 eV off on average (8% of the insulator's calculated gap), mostly too low. That missed our marks, but beat predicting no change between like cases. Against 36 measured valence offsets at insulators, HSE06 was 0.73 eV off on average (36% of their size), mostly too low. That missed our marks, but beat predicting no change between like cases. HSE06's isotropic hyperfine couplings were a median of 22% from 9 measured ones. That missed our marks, but beat predicting no change between like cases. This stack's HSE06 barrier for holes from 4H-SiC into amorphous Al₂O₃, at its (0001) face, is 0.25 eV (14%) under one laboratory's measurement. This stack's HSE06 barrier for electrons from 4H-SiC into amorphous Al₂O₃, at its (0001) face, is 0.89 eV (57%) under one laboratory's measurement. A 4×4 k-mesh moved r²SCAN's formation energies of seven defects by up to 0.03 eV (about 1%) in a stack on Si that is 12 Å wide, and a Si vacancy's by 0.18 eV (about 5%) in one of 11 Å. The search for forms had one round unless the method says two, and it can miss a lower one, above all in a glass. After one round, a harder search put some charge over 0.1 eV lower in r²SCAN in 18 of 70 random defects, by 0.55 eV on average (19% of those formation energies) and up to 1.3. After two, a third round did so in 8 of 50 others, by 0.47 eV on average (23% of those formation energies) and up to 1.0. A state with fewer than two unpaired electrons had our DFT code's light search for lower electronic states, and its standard one lowered none of 180 such states. In 139 defects, VASP's r²SCAN levels on the same structures differed by 0.02 eV on average (0.8% of the first layer's HSE06 gap).", "notes": ["In HSE06's charge 0 the added atom has pushed one of the stack's own over 2 Å away. The place given is the added atom's, and the trap may lie several Å from it.", "The defect may have further levels in its own layer's wider gap, since a charge whose orbital lies in the bands of 4H-SiC can't be kept on it here.", "In charge −2 it lies 2.3 Å into the amorphous Al₂O₃ from interface 2, the C face, (000-1), of 4H-SiC under Al₂O₃.", "At a level outside the gap of 4H-SiC, one of the two charges would in time give its carrier to those bands. It stays at the defect here, since this thin cell's gap is wider or its own atoms hold it."], "conventions": "Edges, levels and orbitals count from each functional's own valence edge of 4H-SiC, where that layer comes nearest to the defect. A formation energy has the Fermi level there, and exchanges atoms with O₂ molecules. Atoms keep their numbers in the clean stack. The near atoms' places count from the defect's centre, with z across the layers. Each is at its periodic image nearest that, so a bond may cross the cell's edge. An IAO charge is an atom's charge in our DFT code's intrinsic atomic orbitals. A distortion includes any shift of whole layers against each other, which so small a cell can exaggerate.", "band_edges_eV": {"HSE06": {"4H-SiC": {"valence": 0.0, "conduction": 3.13}, "amorphous Al₂O₃": {"valence": -1.98, "conduction": 3.46}}, "HISS": {"4H-SiC": {"valence": 0.0, "conduction": 3.67}, "amorphous Al₂O₃": {"valence": -2.3, "conduction": 4.21}}, "TASK": {"4H-SiC": {"valence": 0.0, "conduction": 2.96}, "amorphous Al₂O₃": {"valence": -1.77, "conduction": 4.35}}, "r²SCAN": {"4H-SiC": {"valence": 0.0, "conduction": 2.6}, "amorphous Al₂O₃": {"valence": -1.56, "conduction": 2.82}}, "G₀W₀ from HSE06, in the bulk crystal, on HSE06's scale, with no like correction to the defect's levels": {"known_error": "G₀W₀'s edges aren't shown to be better than the hybrids'. It has no vertex terms or vibrations, its gap of Si is 1.41 eV, or 26% over the 1.12 measured at room temperature, and a start from r²SCAN made seven crystals' gaps 6 to 15% narrower.", "4H-SiC": {"valence": -0.68, "conduction": 3.01}}}, "lowest held charges as the Fermi level rises through the gap of 4H-SiC": {"HSE06": ["0", "−2"], "HISS": ["0", "−2"], "TASK": ["−2"], "r²SCAN": ["−2"]}, "charge_transition_levels": [{"charges": "0/−1", "eV": {"HSE06": 0.92, "HISS": 1.45, "TASK": -0.29, "r²SCAN": 0.15}, "against 4H-SiC": {"in the gap": ["HSE06", "HISS", "r²SCAN"], "under the valence edge": ["TASK"]}, "in_HSE06": {"both_charges_can_be_the_lowest": false, "mass_weighted_distortion_angstrom_root_u": 12.7, "note": "The two charges differ in their bonds, so the distortion and any relaxation energy include that rebonding, which may have a barrier.", "from the edges of 4H-SiC, eV": {"over_valence": 0.92, "under_conduction": 2.21}, "from the edges of amorphous Al₂O₃, eV": {"over_valence": 2.9, "under_conduction": 2.54}, "eV in a cell of twice the area": 0.9}}, {"charges": "0/−2", "eV": {"HSE06": 0.24, "HISS": 0.52, "TASK": -0.48, "r²SCAN": -0.26}, "against 4H-SiC": {"in the gap": ["HSE06", "HISS"], "under the valence edge": ["TASK", "r²SCAN"]}, "in_HSE06": {"both_charges_can_be_the_lowest": true, "mass_weighted_distortion_angstrom_root_u": 18.3, "note": "The two charges differ in their bonds, so the distortion and any relaxation energy include that rebonding, which may have a barrier.", "from the edges of 4H-SiC, eV": {"over_valence": 0.24, "under_conduction": 2.89}, "from the edges of amorphous Al₂O₃, eV": {"over_valence": 2.22, "under_conduction": 3.22}, "eV in a cell of twice the area": 0.24}}, {"charges": "−1/−2", "against 4H-SiC": {"under the valence edge": ["HSE06", "HISS", "TASK", "r²SCAN"]}, "in_HSE06": {"both_charges_can_be_the_lowest": false, "mass_weighted_distortion_angstrom_root_u": 16.5, "note": "The two charges differ in their bonds, so the distortion and any relaxation energy include that rebonding, which may have a barrier.", "from the edges of 4H-SiC, eV": {"under_conduction": 3.57}, "from the edges of amorphous Al₂O₃, eV": {"over_valence": 1.54, "under_conduction": 3.9}, "at the fixed atoms of charge −1": {"vertical_level_eV": 2.35, "relaxation_energy_eV": 2.78}}}], "charge_states": [{"charge": "0", "formation_energy_eV": {"HSE06": 0.53, "HISS": 0.35, "r²SCAN": 0.5}, "in_HSE06": {"net_spin_moment_mu_B": 0, "atoms": [{"atom": "O286", "bonds_angstrom": {"Al210": 1.754, "Al267": 1.791}, "bond_angles_degrees": [108.0], "iao_charge": -0.91}, {"atom": "Al210", "bonds_angstrom": {"O286": 1.754, "O232": 1.763, "O250": 1.786, "O182": 1.812}, "bond_angles_degrees": [85.6, 105.8, 110.8, 111.4, 118.3, 120.3], "iao_charge_in_the_clean_stack": 1.35}, {"atom": "O239", "bonds_angstrom": {"O219": 1.411, "Al231": 1.802, "Al267": 1.886}, "bond_angles_degrees": [107.9, 119.2, 129.2], "iao_charge_in_the_clean_stack": -0.89}, {"atom": "O219", "bonds_angstrom": {"O239": 1.411, "Al188": 1.849, "Al222": 1.959}, "bond_angles_degrees": [101.9, 122.2, 129.9], "iao_charge_in_the_clean_stack": -0.88}, {"atom": "Al231", "bonds_angstrom": {"O262": 1.711, "O192": 1.77, "O194": 1.772, "O239": 1.802}, "bond_angles_degrees": [95.7, 100.4, 106.2, 109.6, 117.7, 124.6], "iao_charge_in_the_clean_stack": 1.33}, {"atom": "Al267", "bonds_angstrom": {"O286": 1.791, "O184": 1.834, "O203": 1.844, "O229": 1.872, "O239": 1.886}, "iao_charge": 1.31, "iao_charge_in_the_clean_stack": 1.31}, {"atom": "Al255", "bonds_angstrom": {"O252": 1.785, "O262": 1.808, "O240": 1.859, "O272": 1.933, "O227": 2.147}, "iao_charge": 1.29, "iao_charge_in_the_clean_stack": 1.29}], "new_bonds_angstrom": {"Al210–O286": 1.75, "O219–Al222": 1.96, "O219–O239": 1.41, "Al231–O239": 1.8, "Al267–O286": 1.79}, "broken_bonds_angstrom": {"Al210–O239": 4.16, "O219–Al231": 2.61, "O219–Al267": 2.98, "O239–Al255": 3.78}, "largest_move_of_a_host_atom_angstrom": {"within 5 Å": 2.56, "beyond": 0.5}, "included_correction_for_periodic_images_eV": 0.0, "near_atoms_angstrom": {"O286": [0.0, 0.0, 0.0], "Al210": [1.2, 0.74, -1.04], "Al267": [-0.88, 1.31, 0.85], "Al255": [0.29, -2.31, 0.47], "O239": [-2.45, 0.26, 0.88], "O184": [0.45, 2.56, 0.73], "O262": [-2.11, 1.09], "Al231": [-2.47, -1.32], "O182": [1.99, -0.62, -1.93], "O229": [-0.53, 2.66], "O250": [2.77, 0.92, -0.2], "O227": [0.51, -1.54, 2.46], "O252": [2.03, -2.16, 0.12], "O203": [-1.68, 2.47, -0.35], "O232": [0.77, 2.23, -1.88], "O272": [0.03, -2.81, -1.38], "Al251": [0.14, 2.97], "O194": [-2.3, -1.3, -1.75], "O219": [-3.79, 1.08], "O240": [0.19, -4.12, 0.86], "O192": [-4.13, -1.84, 0.35], "Al188": [-4.47, 2.08, 2.05], "Al222": [-5.27, -0.61, 1.14]}}, "change of HSE06's formation energy in a cell of twice the area, eV": -0.04, "higher_forms_without_the_electronic_search": {"r²SCAN": [{"net_spin_moment_mu_B": 0, "new_bonds_angstrom": {"Al210–O286": 1.85, "Al231–O239": 1.99, "O239–O286": 1.47, "Al255–O286": 1.97}, "broken_bonds_angstrom": {"Al210–O239": 2.34, "O239–Al255": 2.87}}, {"eV_higher": 0.94, "net_spin_moment_mu_B": 0, "new_bonds_angstrom": {"Al210–O286": 1.85, "Al231–O239": 2.02, "O250–O286": 1.44, "Al277–O286": 1.92}, "broken_bonds_angstrom": {"Al210–O250": 2.69, "O239–Al255": 2.78}}]}}, {"charge": "−1", "formation_energy_eV": {"HSE06": 1.45, "HISS": 1.8, "r²SCAN": 0.65}, "in_HSE06": {"net_spin_moment_mu_B": 1, "atoms": [{"atom": "O286", "bonds_angstrom": {"Al210": 1.875, "Al251": 1.972, "Al255": 2.044}, "bond_angles_degrees": [104.7, 121.3, 133.8], "iao_charge": -0.64}, {"atom": "O239", "bonds_angstrom": {"Al267": 1.806, "Al210": 1.943, "Al231": 2.023}, "bond_angles_degrees": [91.2, 100.0, 162.6], "iao_charge": -0.68, "iao_charge_in_the_clean_stack": -0.89}, {"atom": "Al255", "bonds_angstrom": {"O252": 1.812, "O240": 1.851, "O262": 1.857, "O272": 2.015, "O286": 2.044, "O227": 2.056}, "iao_charge": 1.29, "iao_charge_in_the_clean_stack": 1.29}], "new_bonds_angstrom": {"Al210–O286": 1.87, "Al231–O239": 2.02, "Al251–O286": 1.97, "Al255–O286": 2.04}, "broken_bonds_angstrom": {"O239–Al255": 2.91}, "largest_move_of_a_host_atom_angstrom": {"within 5 Å": 0.83, "beyond": 0.15}, "hirshfeld_spins": {"O286": 0.48}, "hyperfine_couplings_MHz": [{"atom": "O286", "isotope": "O-17", "isotropic": -69.2, "principal_values": [-242.8, 17.1, 18.2]}, {"atom": "O239", "isotope": "O-17", "isotropic": -64.2, "principal_values": [-220.6, 13.5, 14.4]}, {"atom": "O252", "isotope": "O-17", "isotropic": -3.3, "principal_values": [-10.0, 0.0, 0.1]}, {"atom": "Al231", "isotope": "Al-27", "isotropic": -6.4, "principal_values": [-7.4, -7.0, -4.9]}], "localised_orbitals": [{"eV": 1.68, "spin": "down", "filling": 0.0, "share_on_the_near_atoms": 0.94, "largest_shares": {"O286": 0.45}}], "included_correction_for_periodic_images_eV": 0.12, "near_atoms_angstrom": {"O239": [-0.76, 0.32, -0.34], "O286": [0.89, -0.27, 0.78], "Al210": [1.07, 0.84, -0.72], "Al267": [-1.15, 1.52, 0.96], "Al255": [0.31, -2.22, 0.6], "Al231": [-2.41, -0.76, 0.11], "O184": [0.53, 2.41, 0.68], "O262": [-1.44, -1.84, 1.1], "O182": [1.89, -0.53, -1.78], "Al251": [0.99, 0.04, 2.72], "O229": [-0.57, 2.65], "O232": [0.76, 2.25, -1.84], "O272": [0.0, -2.75, -1.32], "O250": [2.86, 1.09, -0.2], "O252": [2.04, -2.38, 0.09], "O227": [0.49, -1.77, 2.59], "O203": [-1.68, 2.77, -0.26], "O240": [0.12, -4.03, 0.93]}}, "change of HSE06's formation energy in a cell of twice the area, eV": -0.06}, {"charge": "−2", "in_HSE06": {"net_spin_moment_mu_B": 0, "atoms": [{"atom": "O286", "bonds_angstrom": {"Al207": 1.834, "Al263": 1.863, "Al251": 1.899}, "bond_angles_degrees": [81.3, 102.5, 148.1], "iao_charge": -0.9}, {"atom": "Al263", "bonds_angstrom": {"O174": 1.807, "O171": 1.819, "O286": 1.863, "O167": 1.874, "O166": 1.876}, "iao_charge": 1.32}, {"atom": "O283", "bonds_angstrom": {"Al214": 1.72, "Al188": 1.757}, "bond_angles_degrees": [168.2], "iao_charge": -0.95, "iao_charge_in_the_clean_stack": -0.87}], "new_bonds_angstrom": {"O166–Al263": 1.88, "Al176–O178": 1.94, "Al207–O286": 1.83, "Al251–O286": 1.9, "O256–Al261": 2.19}, "broken_bonds_angstrom": {"Al263–O283": 3.45}, "largest_move_of_a_host_atom_angstrom": {"within 5 Å": 1.04, "beyond": 0.32}, "included_correction_for_periodic_images_eV": 0.52, "near_atoms_angstrom": {"O239": [0.08, 0.1, 0.07], "Al210": [1.28, 0.81, -0.97], "Al267": [-0.96, 1.33, 0.86], "Al255": [0.24, -2.36, 0.48], "O262": [-1.42, -1.9, 1.08], "Al231": [-2.54, -0.91, 0.17], "O229": [-0.51, 0.76, 2.64], "O182": [1.99, -0.54, -1.95], "O184": [0.31, 2.72, 0.81], "O203": [2.4, -0.62], "O252": [1.98, -2.23, 0.07], "Al251": [1.15, -0.03, 2.78], "O250": [2.88, 0.95, -0.19], "O232": [0.91, 2.28, -1.85], "O272": [0.01, -2.8, -1.38], "O227": [0.59, -1.79, 2.51], "O174": [2.12, 1.56, 2.54], "O286": [2.95, -0.63, 2.81], "O166": [1.48, 0.4, 4.6], "Al263": [3.14, 0.88, 3.87], "Al188": [-4.29, 2.04, 1.95], "Al207": [4.19, -1.78, 3.52], "O171": [4.16, -0.31, 4.78], "O167": [3.67, 2.53, 4.59], "O283": [-5.42, 3.01, 2.89], "Al214": [4.85, 4.01, 4.01]}}, "change of HSE06's formation energy in a cell of twice the area, eV": -0.05, "higher_forms_without_the_electronic_search": {"r²SCAN": [{"eV_higher": 0.51, "net_spin_moment_mu_B": 0, "new_bonds_angstrom": {"O184–Al210": 2.06, "Al210–O286": 1.95, "O211–Al253": 2.13, "Al231–O239": 1.87, "Al234–O242": 2.23, "O250–Al277": 2.03, "Al251–O286": 1.89, "Al255–O286": 2.07}, "broken_bonds_angstrom": {"O204–Al209": 2.52, "Al209–O242": 2.63, "O239–Al255": 3.07}}, {"eV_higher": 0.65, "net_spin_moment_mu_B": 0, "new_bonds_angstrom": {"O184–Al210": 2.11, "Al186–O272": 2.01, "Al210–O286": 1.87, "Al251–O286": 1.84, "Al255–O286": 1.89}, "broken_bonds_angstrom": {"O239–Al255": 3.05, "Al255–O272": 2.57}}, {"eV_higher": 0.84, "net_spin_moment_mu_B": 0, "new_bonds_angstrom": {"Al177–O230": 2.18, "Al186–O272": 2.03, "O191–Al210": 1.87, "Al209–O286": 1.77, "O223–Al273": 2.02, "Al231–O239": 1.92, "O250–Al277": 1.91, "Al251–O286": 1.8, "Al255–O286": 1.91}, "broken_bonds_angstrom": {"O204–Al209": 2.88, "Al209–O242": 2.76, "Al210–O250": 3.3, "O239–Al255": 3.07, "Al255–O272": 2.61}}]}}], "to_add_to_HSE06's_formation_energies_eV": {"with O from amorphous Al₂O₃ that is in equilibrium with the element Al": 5.0}, "charges_tried_and_not_held": {"HSE06": {"+1": "a hole lay in the stack's own filled states, wholly or in part"}, "r²SCAN": {"+1": "a hole lay in the stack's own filled states, wholly or in part"}}, "agreement_of_the_functionals": {"formation_energies_of_one_sign": "2 of 3"}, "run_times": ["r²SCAN relaxation in our DFT code, 21 runs (285 to 286 atoms): 49 to 563 s each on 16 vCPUs (AMD EPYC, Intel Xeon, Intel Xeon 6975P-C, Intel Xeon Platinum 8488C).", "search of the defect's forms with the learned potential PET-MAD, 2 runs (286 atoms): 710 to 1,112 s each on 16 vCPUs (AMD EPYC).", "r²SCAN single point with a search for lower states in our DFT code, 5 runs (285 to 286 atoms): 80 to 292 s each on 16 vCPUs (AMD EPYC, AMD EPYC 9755, Intel Xeon).", "r²SCAN rough single points on the proposed forms in our DFT code, 5 runs (286 atoms): 105 to 180 s each on 16 vCPUs (AMD EPYC 9755, Intel Xeon).", "relaxations with a learned potential, and not DFT, 6 runs (286 atoms): 11 to 23 s each on one shared H100.", "HSE06 relaxation in our DFT code, 6 runs (285 to 286 atoms): 221 to 3,756 s each on 16 vCPUs (AMD EPYC, Intel Xeon).", "HSE06 single point with a search for lower states in our DFT code (285 atoms): 33 s on one H200.", "HSE06 single point with a search for lower states in our DFT code, 4 runs (286 atoms): 28 to 43 s each on one H100.", "HISS single point with a search for lower states in our DFT code, 3 runs (286 atoms): 43 to 56 s each on one H100.", "HISS single point with a search for lower states in our DFT code (285 atoms): 75 s on one H200.", "TASK single point with a search for lower states in our DFT code, 3 runs (286 atoms): 10 to 16 s each on one H100.", "TASK single point with a search for lower states in our DFT code (285 atoms): 85 s on 16 vCPUs (AMD EPYC).", "r²SCAN relaxation in our DFT code (285 atoms): 12 s on one H100.", "HSE06 relaxation in our DFT code, 4 runs (570 to 571 atoms): 29 to 65 s each on one H100."]}